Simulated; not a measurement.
{"formula": "Ti2PtCu", "space_group": "P4/mmm", "property": "plasma frequency and Fermi velocity", "method": {"name": "r²SCAN", "program": "The DFT code and BoltzTraP2 26.3.1", "known_error": "In our tests on 28 metals, its plasma frequencies missed the measured ones by 13% in the median and were mostly too high, most of all in the magnets Fe and FeSn, at 1.7 and 2.6 times the measured."}, "notes": ["BoltzTraP2 interpolated the bands from 1092 irreducible k-points. The sums over the Fermi surface are at 300 K, without spin–orbit coupling. The plasma frequency is Drude's, unscreened. All electrons are taken to have one mean free path λ, which isn't calculated. Correlations that make electrons heavier are left out.", "These are the figures of the magnetic order that is given, and can change much with that order.", "The remaining notes are on the crystal's structure and ground state.", "r²SCAN can give a metal moments that are too large, or that the real one lacks, and can choose the wrong order."], "values": {"plasma_frequency_eV": 5.08, "rms_fermi_velocity_1e5_m_per_s": 4.15, "resistivity_times_mean_free_path_1e-16_ohm_m2": 8.44, "lowest_plasma_frequency_eV": 5.0, "highest_plasma_frequency_eV": 5.26, "resistivity_times_mean_free_path_along_best_axis_1e-16_ohm_m2": 8.23, "resistivity_times_mean_free_path_along_worst_axis_1e-16_ohm_m2": 8.9}, "structure": {"cell": {"a": 3.933, "c": 3.826}, "sites": [["Ti", "2e", 0, 0.5, 0.5], ["Pt", "1a", 0, 0, 0], ["Cu", "1c", 0.5, 0.5, 0]], "relaxed_in": "r²SCAN", "starting_structure": "a calculated one from the Alexandria database"}, "ground_state": {"method": "r²SCAN", "program": "dft", "energy_above_hull_meV_per_atom": 61, "magnetic_order": "antiferromagnetic"}, "notes_on_the_results": {"notes": ["The plasma frequency is 5.00 eV in the ab plane and 5.26 along c, with a root mean square of 5.08. On their own k-mesh, these sums have 0.85 states per eV and atom at the Fermi level.", "The resistivity times λ is 8.23 × 10⁻¹⁶ Ω m² in the ab plane and 8.90 along c, with a harmonic mean of 8.44."]}, "run_times": {"this_property": ["r²SCAN single point with band energies, 8 runs (8 atoms, 1,728 k-points, spin-polarised): from 19 s (bands at 72 k-points) to 33 s (bands at 546 k-points) on 16 vCPUs, summing to 3.4 min.", "BoltzTraP2, band interpolation and Boltzmann transport, 4 runs (8 atoms, 16 bands): from 6 s (72 irreducible k-points) to 17 s (1,092 irreducible k-points) on 4 vCPUs (Intel Xeon), summing to 39 s.", "Together these used 57 vCPU-minutes."]}}